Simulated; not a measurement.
{"formula": "UIr3B2", "space_group": "P6/mmm", "property": "magnetic ground state among collinear orders", "method": {"name": "r²SCAN", "program": "dft", "known_error": "On compounds of Ce, Yb and the actinides in our tests, it told rightly whether a magnet has a net moment or is an antiferromagnet in 29 of 41, and gave moments to 30 of 43 that have no magnetic order."}, "notes": ["The moments are spins alone, and a site's is that within a sphere whose radius is about 0.4 of its atom's shortest bond.", "The values with spin–orbit coupling rest on a further run, with no atom moved and the spins started along c. All the others leave it out.", "A partly filled 5f shell has several states in r²SCAN, and a calculation can end in one that is up to 0.1 eV per atom above the lowest, with another gap and another ranking of the magnetic orders. In our tests, r²SCAN's volumes for metals with moments on uranium ran from 4% too small to 7% too large.", "The moments on uranium are the spins alone, without the orbital moment, which opposes the spin and is usually as large or larger. The real moments on uranium, and their order, may be quite different, and in many such metals they vanish.", "DFT can miss strong correlation in the 5f bands of uranium, so the real states at the Fermi level may be quite different.", "r²SCAN can give a metal moments that are too large, or that the real one lacks, and can choose the wrong order."], "caution": "Some of these results are doubtful; see the notes after them.", "values": {"magnetic_order": "antiferromagnetic", "kind_of_order_is_decided_in_this_method": false, "net_moment_μB_per_formula_unit": 0.0, "site_moments_μB": {"U": [2.08, -2.08], "Ir": [0.04, -0.04, 0.0]}, "with_spin_orbit": {"sizes_of_spin_moments_μB": {"U": 1.92}}, "without_it_on_the_same_k_points": {"sizes_of_spin_moments_μB": {"U": 2.11}}, "list_of_orders": [{"order": "parallel spins", "energy_meV_per_magnetic_atom": 0}, {"order": "the ground state's order (spins opposed in none of the U–U pairs at 3.20 Å and 2/3 at 5.41 Å)", "energy_meV_per_magnetic_atom": 0.8}, {"order": "spins opposed in half of the U–U pairs at 3.20 Å and 2/3 at 5.41 Å", "energy_meV_per_magnetic_atom": 102}, {"order": "spins opposed in half of the U–U pairs at 3.20 Å and none at 5.41 Å", "energy_meV_per_magnetic_atom": 102}, {"order": "spins opposed in all of the U–U pairs at 3.20 Å and 2/3 at 5.41 Å", "energy_meV_per_magnetic_atom": 126}]}, "structure": {"cell": {"a": 5.418, "c": 3.194}, "sites": [["U", "1a", 0, 0, 0], ["Ir", "3g", 0.5, 0, 0.5], ["B", "2c", "1/3", "2/3", 0]], "relaxed_in": "r²SCAN", "starting_structure": "a measured one from the Crystallography Open Database"}, "ground_state": {"method": "r²SCAN", "program": "dft", "energy_above_hull_meV_per_atom": 0}, "notes_on_the_results": {"notes": ["By their coarse meshes of k-points, the list's energies can be several meV off.", "The magnetic order is undecided, since the lowest states are too close to rank with confidence. One of them has a net moment of 2.1 μB per formula unit, and the values are for another. Spins are parallel out to 3.19 Å, and opposed in 2/3 of the U–U pairs at 5.42 Å and in 2/3 at 6.29 Å. The spins form alternating (100) layers, 4.7 Å apart.", "This is the lowest state found from seven collinear starts. The list's distances and energies, per U, are from rougher runs with fewer k-points, on the structure relaxed from parallel spins. With the two compared states relaxed and with the full k-points, this state lies 0.8 meV per U below parallel spins. The list leaves out further states, from +139 up."]}}